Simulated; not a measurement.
{"formula": "Bi4Se3S3", "space_group": "Pmc2_1", "property": "Bader charges", "method": {"name": "r²SCAN+rVV10, with Bader's analysis of the density", "program": "our DFT code", "known_error": "In our tests on over 100 crystals, our DFT code's and VASP's mean charges of an element differed by 0.01 e in the median, and by about 0.3 e at most, in perchlorates, where our DFT code's match a calculation with all the electrons."}, "notes": ["Sites are numbered by element in the order of the structure's list, and are given only where an element's atoms differ by 0.05 e or more.", "A Bader charge is not an oxidation state: in a salt it's usually smaller, and in an alloy it also counts how the atoms share the space.", "Our own script averages the atoms' charges, and gives any maximum of the density on a bond between two like atoms of a non-metal or metalloid to those atoms.", "The values leave out spin–orbit coupling.", "The remaining notes are on the crystal's structure and ground state.", "Without spin–orbit coupling, the gap in r²SCAN+rVV10 of a compound of Pb, Bi or Po can be far wider than the real one, as it is in PbTe and Bi₂Te₃.", "With spin–orbit coupling a gap in r²SCAN+rVV10 is usually too narrow, so it needn't be nearer the real one than the gap without."], "values": {"mean_charges_e": {"Bi": 1.24, "Se": -0.76, "S": -0.9}, "charges_of_unlike_sites_e": {"Bi1": 1.28, "Bi2": 1.23, "Bi3": 1.14, "Bi4": 1.32, "Se1": -0.72, "Se2": -0.78, "Se3": -0.79, "S1": -0.91, "S2": -0.91, "S3": -0.86}, "mean_basin_volumes_Å3": {"Bi": 23.6, "Se": 29.8, "S": 27.4}}, "structure": {"cell": {"a": 4.062, "b": 11.312, "c": 11.572}, "sites": [["Bi", "2a", 0, 0.0877, 0], ["Bi", "2a", 0, 0.2911, 0.3265], ["Bi", "2b", 0.5, 0.2114, 0.6505], ["Bi", "2b", 0.5, 0.4215, 0.9702], ["Se", "2a", 0, 0.0469, 0.7099], ["Se", "2a", 0, 0.3846, 0.5433], ["Se", "2b", 0.5, 0.1177, 0.4337], ["S", "2a", 0, 0.3075, 0.8651], ["S", "2b", 0.5, 0.1991, 0.1063], ["S", "2b", 0.5, 0.4456, 0.2738]], "relaxed_in": "r²SCAN+rVV10", "starting_structure": "a calculated one from the Materials Project"}, "ground_state": {"method": "r²SCAN+rVV10", "program": "our DFT code", "energy_above_hull_meV_per_atom": 11, "magnetic_order": "none"}, "run_times": {"this_property": ["Our DFT code, r²SCAN+rVV10 single point with Bader charges (20 atoms, 84 k-points): 30 s on 16 vCPUs (AMD EPYC)."]}}